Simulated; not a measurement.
{"formula": "K2ReOBr5", "space_group": "I4mm", "property": "Bader charges", "method": {"name": "r²SCAN+rVV10, with Bader's analysis of the density", "program": "our DFT code", "known_error": "In our tests on over 100 crystals, our DFT code's and VASP's mean charges of an element differed by 0.01 e in the median, and by about 0.3 e at most, in perchlorates, where our DFT code's match a calculation with all the electrons."}, "notes": ["Sites are numbered by element in the order of the structure's list, and are given only where an element's atoms differ by 0.05 e or more.", "A Bader charge is not an oxidation state: in a salt it's usually smaller, and in an alloy it also counts how the atoms share the space.", "Our own script averages the atoms' charges, and gives any maximum of the density on a bond between two like atoms of a non-metal or metalloid to those atoms.", "The values leave out spin–orbit coupling."], "caution": "The crystal's structure or ground state is in some doubt; see the notes after the results.", "structure": {"cell": {"a": 7.535, "c": 9.045}, "sites": [["K", "4b", 0, 0.5, 0], ["Re", "2a", 0, 0, 0.2247], ["O", "2a", 0, 0, 0.0395], ["Br", "2a", 0, 0, 0.5115], ["Br", "8c", 0.2375, 0.2375, 0.2488]], "relaxed_in": "r²SCAN+rVV10", "starting_structure": "a calculated one from the Alexandria database"}, "values": {"mean_charges_e": {"K": 0.87, "Re": 1.83, "O": -0.77, "Br": -0.56}, "charges_of_unlike_sites_e": {"Br1": -0.6, "Br2": -0.55}, "mean_basin_volumes_Å3": {"K": 22.4, "Re": 13.7, "O": 19.6, "Br": 35.6}}, "ground_state": {"method": "r²SCAN+rVV10", "program": "our DFT code", "energy_above_hull_meV_per_atom": 68, "magnetic_order": "none"}, "notes_on_the_results": {"notes": ["The remaining notes are on the crystal's structure and ground state.", "At its size, the gap in r²SCAN+rVV10 is typically 20 to 40% too narrow, by our tests, and can be under half the real one."]}, "run_times": {"this_property": ["Our DFT code, r²SCAN+rVV10 single point with Bader charges (9 atoms, 144 k-points): 57 s on 4 vCPUs (Intel Xeon)."]}}